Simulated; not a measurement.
{"formula": "Sc5As2Se2", "space_group": "Cmce", "property": "magnetic ground state among collinear orders", "method": {"name": "r²SCAN", "program": "dft", "known_error": "On metals with no moment on V to Ni or in an f shell in our tests, it told rightly whether a magnet has a net moment or is an antiferromagnet in 4 of 7, gave moments to 7 of 18 that have no magnetic order, and made weak magnets' moments several times too large. Its competing phases and elements may have used any of our builds. Put on one zero, their energies agreed within 0.13 meV per atom in nine of ten, but about one magnetic run in fifty ended in another state."}, "notes": ["The moments are spins alone, and a site's is that within a sphere whose radius is about 0.4 of its atom's shortest bond.", "A label such as Sc1 counts that element's sites, in the structure's order."], "caution": "Some of these results are doubtful; see the notes after them.", "structure": {"cell": {"a": 13.522, "b": 7.227, "c": 7.246}, "sites": [["Sc", "4a", 0, 0, 0], ["Sc", "16g", 0.1325, 0.1553, 0.3452], ["As", "8f", 0, 0.1481, 0.6461], ["Se", "8d", 0.2002, 0, 0]], "relaxed_in": "r²SCAN", "starting_structure": "a calculated one from the Alexandria database"}, "values": {"magnetic_order": "antiferromagnetic", "kind_of_order_is_decided_in_this_method": true, "net_moment_μB_per_formula_unit": 0.0, "site_moments_μB": {"Sc1": [0.33, -0.33], "Sc2": [0.15, -0.15]}, "list_of_orders": [{"order": "spins opposed in none of the Sc1–Sc2 pairs at 3.27 Å, all of the Sc2–Sc2 pairs at 3.44 Å, none of the Sc1–Sc1 pairs at 5.12 Å, 1/3 of the Sc1–Sc2 pairs at 5.20 Å, all of the Sc2–Sc2 pairs at 5.30 Å and none at 5.46 Å", "energy_meV_per_magnetic_atom": -6.5}, {"order": "spins opposed in none of the Sc1–Sc2 pairs at 3.27 Å, all of the Sc2–Sc2 pairs at 3.44 Å, half of the Sc1–Sc1 pairs at 5.12 Å and 2/3 of the Sc1–Sc2 pairs at 5.20 Å", "energy_meV_per_magnetic_atom": -1.1}, {"order": "parallel spins", "energy_meV_per_magnetic_atom": 0}]}, "ground_state": {"method": "r²SCAN", "program": "dft", "energy_above_hull_meV_per_atom": 132}, "notes_on_the_results": {"notes": ["By their coarse meshes of k-points, the list's energies can be several meV off.", "Spins are parallel out to 7.25 Å, and opposed in all of the Sc1–Sc1 pairs at 7.67 Å and in none at 10.23 Å. The spins form alternating (100) layers, 6.8 Å apart. DFT often gives a metal weak moments that the real one lacks, so this one's may not be real.", "This is the lowest state found from nine collinear starts. The list's distances and energies, per magnetic atom, are from rougher runs with fewer k-points, on the structure relaxed from parallel spins. With the two compared states relaxed and with the full k-points, this state lies 7.0 meV per magnetic atom below parallel spins. The list leaves out further states, from +8.6 up. The atoms that count as magnetic here are 1/5 of the Sc."]}}